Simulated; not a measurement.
{"formula": "ZrNbO4", "space_group": "C2/m", "property": "dielectric response", "method": {"name": "r²SCAN perturbation theory, at 0 K", "program": "dft", "known_error": "In our tests against measurements, in r²SCAN, electronic permittivities over 5, in transition metals' compounds, were typically 16% too high (12 crystals)."}, "notes": ["The indices and the reflectance, at normal incidence, hold well below the gap and above the vibrations, and the polarisability is by Clausius and Mossotti's relation. A single permittivity is a mean over directions, and the single index and the reflectance follow from the mean electronic permittivity. The principal indices are listed lowest first, and the birefringence is their spread.", "Tensors have x along a and y in the plane of a and b, and a Born tensor is that of the atom at its site's listed position, with a row for each direction of the field. An element's sites are numbered in the structure's order.", "The listed frequencies are harmonic, at Γ and transverse, with each degenerate set given once, and a negative one is imaginary. Stability away from Γ wasn't calculated."], "caution": "Some of these results are doubtful; see the notes after them.", "values": {"static_permittivity": null, "electronic_permittivity": 6.12, "ionic_permittivity": null, "refractive_index": 2.47, "principal_refractive_indices": [2.298, 2.421, 2.687], "birefringence": 0.389, "reflectance_below_the_gap": 0.18, "electronic_polarisability_Å3_per_formula_unit": 12.7, "static_permittivity_tensor": null, "electronic_permittivity_tensor": [[5.47, 0, 0.57], [0, 5.86, 0], [0.57, 0, 7.03]], "born_charges_e": [{"site": "Zr", "mean": 5.69, "tensor": [[5.58, 0, -0.26], [0, 4.88, 0], [-0.67, 0, 6.6]]}, {"site": "Nb", "mean": 5.37, "tensor": [[3.63, 0, -0.12], [0, 7.23, 0], [-0.68, 0, 5.26]]}, {"site": "O1", "mean": -2.29, "tensor": [[-3.53, 0, 1.15], [0, -1.39, 0], [1.91, 0, -1.94]]}, {"site": "O2", "mean": -2.94, "tensor": [[-0.74, 0, -0.46], [0, -1.11, 0], [0.32, 0, -6.98]]}, {"site": "O3", "mean": -2.82, "tensor": [[-2.72, 0, -0.12], [0, -3.9, 0], [-0.53, 0, -1.84]]}, {"site": "O4", "mean": -3.01, "tensor": [[-2.21, 0, -0.18], [0, -5.72, 0], [-0.34, 0, -1.09]]}], "infrared_active_frequencies_cm-1": [-108, 146, 199, 231, 247, 263, 272, 324, 386, 451, 458, 458, 585, 633, 784], "permittivity_that_each_adds": null, "other_optical_frequencies_cm-1": [84, 140, 157, 162, 178, 211, 237, 280, 311, 334, 366, 423, 446, 469, 473, 630, 658, 816], "highest_polar_longitudinal_frequency_cm-1": 920}, "structure": {"cell": {"a": 13.451, "b": 3.884, "c": 6.87, "beta": 110.43}, "sites": [["Zr", "4i", 0.1924, 0, 0.2674], ["Nb", "4i", 0.0924, 0, 0.6643], ["O", "4i", 0.0561, 0, 0.334], ["O", "4i", 0.1416, 0, 0.9729], ["O", "4i", 0.2578, 0, 0.6501], ["O", "4i", 0.3732, 0, 0.3351]], "relaxed_in": "r²SCAN", "starting_structure": "a calculated one from the Open Quantum Materials Database"}, "ground_state": {"method": "r²SCAN", "program": "dft", "energy_above_hull_meV_per_atom": 110, "magnetic_order": "none"}, "notes_on_the_results": {"notes": ["The least direct gap is only 0.53 eV in r²SCAN, whose gaps are usually too narrow, so the electronic permittivity and the figures that grow with it may be too large. In our tests r²SCAN's ε∞ was 7% above measurement in GaAs, but 29% in Cu₂O, whose band edge has d states.", "The static permittivity is too unsure to count as a result. A vibration at Γ is imaginary, at 108i cm⁻¹, so in r²SCAN the crystal would distort, unless zero-point motion or heat holds it. The ions' response holds only at a minimum. Moving the atoms along the vibration at 108i cm⁻¹ would lower the space group to C2. From the electrons and the real vibrations alone, the static permittivity would be 18.3 along b, and from 14.2 to 19.1 in the plane of a and c, with a mean of 17.2. That leaves out a polar vibration that came out imaginary or at zero, so a real crystal's value may be far higher for a field along that vibration's dipole.", "The lowest optical vibration's kinetic energy is 59% O and 37% Nb, and the highest one's 96% O.", "By site, the lowest vibration's kinetic energy is 56% O1 and 37% Nb.", "With so narrow a gap the electronic permittivity can be far off.", "The structure's symmetry forbids piezoelectricity.", "The remaining notes are on the crystal's structure and ground state.", "Another structure of this formula, one from the Materials Project in space group C2/c, lies 30 meV per atom below the crystal.", "In r²SCAN, a gap as narrow as this crystal's is often half the real one, or less."]}, "run_times": {"this_property": ["r²SCAN DFPT Γ-point phonons, permittivity and Born charges with their ground state (12 atoms, 240 k-points, further k-points of its own for the field's response): 85 s on 16 vCPUs (AMD EPYC)."]}}